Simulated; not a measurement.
{"formula": "Co2TiIn", "space_group": "P4/mmm", "property": "magnetic ground state among collinear orders", "method": {"name": "r²SCAN", "program": "dft", "known_error": "On metals of V to Ni other than oxides and halides in our tests, it told rightly whether a magnet has a net moment or is an antiferromagnet in 82 of 96, made strong magnets' net moments 14% too large on average, and gave moments to 13 of 22 that have no magnetic order. Its competing phases and elements may have used any of our builds. Put on one zero, their energies agreed within 0.13 meV per atom in nine of ten, but about one magnetic run in fifty ended in another state."}, "notes": ["The moments are spins alone, and a site's is that within a sphere whose radius is about 0.4 of its atom's shortest bond.", "r²SCAN puts the magnetic metals Cr, Fe and Co too low in energy beside many of their compounds, so one that has been made can seem unstable, most of all where that element is among its competing phases.", "Plain r²SCAN's moments in the antiferromagnetic metals that we tested were about right where the measured ones are large, but 1 to 2 μB too high where those are about 2 μB or less. Plain r²SCAN also gives moments, small or large, to many metals that have no magnetic order."], "caution": "Some of these results are doubtful; see the notes after them.", "values": {"magnetic_order": "antiferromagnetic", "kind_of_order_is_decided_in_this_method": true, "net_moment_μB_per_formula_unit": 0.0, "site_moments_μB": {"Co": [1.3, -1.3]}, "list_of_orders": [{"order": "the ground state's order (spins opposed in all of the Co–Co pairs at 2.74 Å, none at 3.03 Å and none at 3.41 Å)", "energy_meV_per_magnetic_atom": -20}, {"order": "parallel spins", "energy_meV_per_magnetic_atom": 0}, {"order": "spins opposed in all of the Co–Co pairs at 2.74 Å, none at 3.03 Å and all at 3.41 Å", "energy_meV_per_magnetic_atom": 21}, {"order": "spins opposed in none of the Co–Co pairs at 2.74 Å, half at 3.03 Å and none at 3.41 Å", "energy_meV_per_magnetic_atom": 22}]}, "structure": {"cell": {"a": 3.037, "c": 6.178}, "sites": [["Co", "2g", 0, 0, 0.2211], ["Ti", "1c", 0.5, 0.5, 0], ["In", "1d", 0.5, 0.5, 0.5]], "relaxed_in": "r²SCAN", "starting_structure": "a calculated one from the Open Quantum Materials Database"}, "ground_state": {"method": "r²SCAN", "program": "dft", "energy_above_hull_meV_per_atom": 40}, "notes_on_the_results": {"notes": ["By their coarse meshes of k-points, the list's energies can be several meV off.", "The crystal lies 40 meV per atom above another structure of this formula, one from the Materials Project in space group Fm-3m.", "Spins are opposed in all of the Co–Co pairs at 2.73 Å and in none at 3.04 Å. The spins form (001) layers 2.7 to 3.4 Å apart, two up and two down.", "This is the lowest state found from 14 collinear starts. The list's distances and energies, per Co, are from rougher runs with fewer k-points, on the structure relaxed from parallel spins. With the two compared states relaxed and with the full k-points, this state lies 23 meV per Co below parallel spins. The list leaves out further states, from +57 up."]}}